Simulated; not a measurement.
{"formula": "NiPd2Pt6", "space_group": "C2/m", "property": "band gap", "method": {"name": "HSE06, without phonons or spin–orbit coupling", "program": "dft", "known_error": "In our tests HSE06 closed several narrow gaps, of up to 0.3 eV, and an optical one of 0.75 eV. A zero can also be false where the real crystal has a lower symmetry."}, "notes": ["The remaining notes are on the crystal's structure and ground state.", "r²SCAN can give a metal moments that are too large, or that the real one lacks, and can choose the wrong order."], "values": {"band_gap_eV": 0.0}, "structure": {"cell": {"a": 8.756, "b": 3.887, "c": 8.259, "beta": 108.44}, "sites": [["Ni", "2a", 0, 0, 0], ["Pd", "4i", 0.3342, 0, 0.446], ["Pt", "4i", 0.0046, 0, 0.6766], ["Pt", "4i", 0.3271, 0, 0.1095], ["Pt", "4i", 0.3428, 0, 0.7849]], "relaxed_in": "r²SCAN", "starting_structure": "a calculated one from the Alexandria database"}, "ground_state": {"method": "r²SCAN", "program": "dft", "energy_above_hull_meV_per_atom": 13, "band_gap_eV": 0.0, "band_gap_with_spin_orbit_eV": 0.0, "magnetic_order": "ferromagnetic"}, "notes_on_the_results": {"notes": ["Neither spin has a gap at the Fermi level in HSE06."]}, "run_times": {"this_property": ["HSE06 single point with band energies (9 atoms, 144 k-points, bands at 11 k-points, spin-polarised): 79 s on 16 vCPUs (AMD EPYC).", "HSE06 single point (9 atoms, 144 k-points, spin-polarised): 78 s on 16 vCPUs (AMD EPYC).", "Together these used 42 vCPU-minutes."]}}